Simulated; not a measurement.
{"formula": "Cd(BH4)2", "space_group": "P4_2nm", "property": "Seebeck coefficient against doping and temperature", "of": {"carriers": "electrons"}, "method": {"name": "Boltzmann equation at a constant relaxation time, on r²SCAN's bands with spin–orbit coupling", "program": "The DFT code and BoltzTraP2 26.3.1", "known_error": "In our only tests with gaps over 1 eV in r²SCAN, on three oxides and TiCoSb, whose gaps reach 2.2 eV, it fell short of all 14 measured coefficients, typically by a third."}, "notes": ["BoltzTraP2 interpolated the bands from 144 k-points that symmetry leaves distinct, and misses further points near the edges by about 1 meV.", "Each mass is that of one parabolic band with as many electrons and the same conductivity or Seebeck coefficient.", "The values without an axis are for grains of all orientations side by side.", "While one sign of carrier conducts, the coefficient depends on how the relaxation time changes with energy, and not on its length. The second set of values has scattering in proportion to the density of states, which in doped crystals missed measurements by more, nearly always falling short, and sometimes had the wrong sign.", "Doping only moves the Fermi level in the static crystal's bands, which is crude at 10²¹ per cm³. Phonon drag and polarons are left out, and whether the crystal can be so doped or so heated isn't calculated.", "The remaining notes are on the crystal's structure and ground state.", "The gap in r²SCAN is typically 20 to 30% too narrow, by our tests."], "caution": "Some of these results are doubtful; see the notes after them.", "values": {"net_doping_per_cm3": [1e+18, 1e+19, 1e+20, 1e+21], "seebeck_coefficient_microvolt_per_K": {"300 K": [-383, -195, -65, null], "600 K": [-482, -288, -130, null], "900 K": [-551, -355, -182, null]}, "seebeck_coefficient_with_scattering_by_density_of_states_microvolt_per_K": {"300 K": [-332, -150, -25, null], "600 K": [-419, -226, -63, null], "900 K": [-473, -277, -102, null]}, "seebeck_coefficient_by_axis_microvolt_per_K": {"a": {"300 K": [-383, -195, -65, null], "600 K": [-482, -288, -129, null], "900 K": [-550, -354, -180, null]}, "c": {"300 K": [-384, -195, -67, null], "600 K": [-484, -290, -132, null], "900 K": [-554, -358, -185, null]}}, "conductivity_over_relaxation_time_1e18_per_ohm_m_s": {"300 K": [0.065, 0.65, 5.9, null], "600 K": [0.062, 0.61, 5.8, null], "900 K": [0.058, 0.58, 5.5, null]}, "conductivity_over_relaxation_time_by_axis_1e18_per_ohm_m_s": {"a": {"300 K": [0.073, 0.72, 6.6, null], "600 K": [0.069, 0.68, 6.4, null], "900 K": [0.064, 0.64, 6.1, null]}, "c": {"300 K": [0.051, 0.5, 4.7, null], "600 K": [0.048, 0.48, 4.6, null], "900 K": [0.046, 0.46, 4.4, null]}}, "fermi_level_above_the_conduction_band_bottom_eV": {"300 K": [-0.05, 0.02, 0.17, null], "600 K": [-0.16, -0.03, 0.15, null], "900 K": [-0.29, -0.11, 0.12, null]}, "conductivity_mass_in_electron_masses": {"300 K": [0.43, 0.44, 0.47, null], "600 K": [0.45, 0.46, 0.49, null], "900 K": [0.48, 0.49, 0.51, null]}, "seebeck_mass_in_electron_masses": {"300 K": [0.42, 0.43, 0.48, null], "600 K": [0.46, 0.46, 0.54, null], "900 K": [0.52, 0.53, 0.59, null]}, "highest_power_factor_over_relaxation_time_1e10_W_per_m_K2_s": {"300 K": 3.3, "600 K": 12, "900 K": 23}, "doping_at_that_power_factor_per_cm3": {"300 K": 3e+20, "600 K": 3e+20, "900 K": 4e+20}, "seebeck_coefficient_at_that_power_factor_microvolt_per_K": {"300 K": -46, "600 K": -81, "900 K": -105}, "with_a_coefficient_of_at_least_100_microvolt_per_K": {"highest_power_factor_over_relaxation_time_1e10_W_per_m_K2_s": {"300 K": 2.7, "600 K": 11}, "doping_at_that_power_factor_per_cm3": {"300 K": 3e+19, "600 K": 2e+20}, "seebeck_coefficient_at_that_power_factor_microvolt_per_K": {"300 K": -130, "600 K": -100}}, "gap_of_these_bands_eV": 4.29}, "structure": {"cell": {"a": 6.014, "c": 5.771}, "sites": [["Cd", "2a", 0, 0, 0], ["B", "4c", 0.2291, 0.2291, 0.2683], ["H", "4c", 0.2042, 0.2042, 0.4733], ["H", "4c", 0.3669, 0.3669, 0.2016], ["H", "8d", 0.054, 0.3017, 0.1892]], "relaxed_in": "r²SCAN", "starting_structure": "a calculated one from the Materials Project"}, "ground_state": {"method": "r²SCAN", "program": "dft", "energy_above_hull_meV_per_atom": 34, "magnetic_order": "none"}, "notes_on_the_results": {"notes": ["The bands have a gap of 4.29 eV, against a gap of 4.30 eV without spin–orbit coupling.", "Within 0.3 eV of their bottom, the conduction bands have minima at Γ (one valley) and at A (one valley, 0.21 eV higher). Valleys with a barrier of under 15 meV between them count as one.", "A null Seebeck coefficient at one doping is where the Fermi level would lie over 0.5 eV beyond the gap, which wasn't calculated.", "The highest power factor is sought among the dopings of 10¹⁷ to 10²¹ per cm³ that give the coefficient the carriers' own sign, and leave the Fermi level within 0.5 eV of the gap. At 300 and 600 K its coefficient is under 100 μV/K in size, so the carriers' own conduction of heat would leave a poor thermoelectric."]}, "run_times": {"this_property": ["r²SCAN+SOC single point with band energies, 3 runs (22 atoms, 48 k-points): from 6 s (bands at 35 k-points) to 46 s (bands at 103 k-points) on 16 vCPUs, summing to 79 s.", "BoltzTraP2, band interpolation and Boltzmann transport (22 atoms, 18 bands, 144 irreducible k-points): 6 s on 4 vCPUs (AMD EPYC).", "BoltzTraP2, band interpolation and search for valleys (22 atoms, 18 bands, 144 irreducible k-points): 3 s on 4 vCPUs (AMD EPYC).", "Together these used 22 vCPU-minutes."]}}